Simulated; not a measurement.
{"material": "amorphous Ge₄₄Sb₂₄Se₃₂", "nominal_atomic_percent": {"Ge": 44.0, "Sb": 24.0, "Se": 32.0}, "how_its_cells_were_made": "A learned potential (a NEP) cooled 6 melts of about 100 atoms (starting temperature 1200 K) at 0.7 K/ps, under 0.3 GPa, and another, PET-MAD, annealed them. VASP, in r²SCAN+rVV10 without spin, then relaxed each glass's atoms and volume at 0 K. The melts were cooled under a load, which was chosen to bring six trial glasses near their measured densities. So fast a quench leaves more disorder than a real glass has, and the composition may really crystallise or unmix.", "cell": "Number 6 of 6. One cell's values scatter about the glass's.", "atoms_in_the_cell": {"Ge": 44, "Sb": 24, "Se": 32}, "structure": {"method": "A learned potential's quench, last relaxed in r²SCAN+rVV10 by our DFT code.", "cubic_cell_side_angstrom": 13.955, "positions_angstrom": {"Ge": [[2.35, 12.4, 6.12], [0.55, 6.96, 11.86], [7.35, 0.02, 7.86], [5.24, 13.2, 4.07], [4.52, 10.81, 4.14], [11.09, 4.57, 4.6], [3.2, 0.36, 11.38], [9.95, 1.39, 10.88], [8.01, 1.92, 9.37], [6.46, 0.72, 5.68], [11.83, 10.68, 0.43], [3.62, 13.21, 9.14], [12.46, 8.03, 8.34], [11.5, 13.0, 13.44], [5.24, 6.94, 3.74], [11.37, 7.92, 2.77], [5.13, 8.93, 0.79], [10.25, 9.52, 10.52], [9.69, 0.16, 0.74], [7.85, 1.92, 3.95], [0.81, 13.73, 11.47], [9.04, 7.82, 1.85], [13.54, 0.46, 13.5], [11.07, 13.66, 7.27], [12.64, 6.3, 1.24], [5.62, 5.76, 9.12], [12.08, 10.3, 2.86], [8.3, 10.88, 13.19], [12.56, 12.54, 9.04], [11.02, 2.17, 7.74], [1.83, 5.24, 6.07], [4.03, 4.18, 6.37], [0.56, 11.02, 3.39], [10.91, 13.06, 10.99], [4.24, 1.78, 6.01], [7.86, 3.97, 13.21], [8.68, 1.65, 12.97], [5.93, 5.77, 5.91], [12.52, 3.31, 6.19], [3.36, 8.55, 4.43], [6.8, 8.58, 2.71], [13.77, 2.41, 2.91], [11.24, 6.97, 5.02], [1.14, 3.91, 13.62]], "Sb": [[11.48, 3.92, 2.04], [5.2, 4.0, 12.68], [9.99, 8.82, 13.47], [2.27, 8.52, 13.36], [8.7, 5.14, 1.64], [2.39, 7.81, 6.79], [1.49, 4.4, 3.52], [8.77, 6.34, 8.28], [4.75, 6.6, 11.57], [1.32, 6.14, 1.3], [5.51, 2.12, 10.5], [3.02, 2.06, 0.32], [12.02, 13.13, 4.76], [3.1, 10.33, 11.22], [8.2, 12.1, 1.6], [7.51, 7.34, 12.12], [0.31, 11.1, 11.19], [8.35, 4.48, 4.53], [12.0, 2.9, 10.17], [5.68, 13.47, 1.43], [4.15, 3.37, 2.75], [10.3, 1.22, 3.11], [1.09, 0.36, 1.71], [0.53, 10.76, 0.1]], "Se": [[8.89, 3.3, 7.49], [11.22, 6.24, 9.23], [0.01, 11.5, 5.91], [3.26, 0.73, 4.07], [3.82, 12.39, 12.69], [8.0, 8.53, 9.78], [4.8, 5.72, 1.65], [0.12, 4.49, 7.58], [13.86, 1.58, 5.2], [2.6, 0.77, 7.49], [5.73, 12.3, 8.45], [1.53, 4.75, 11.42], [3.81, 4.16, 8.77], [1.32, 8.61, 3.23], [12.27, 6.71, 12.83], [9.19, 7.73, 6.03], [12.91, 2.8, 13.25], [0.53, 8.0, 9.66], [6.18, 9.89, 12.67], [4.95, 7.59, 7.46], [8.89, 11.66, 10.88], [13.17, 7.93, 6.08], [11.15, 10.02, 8.29], [6.75, 0.44, 12.22], [2.3, 11.34, 8.37], [4.09, 10.97, 1.75], [8.99, 5.11, 11.46], [6.86, 10.26, 4.42], [10.44, 11.04, 4.42], [13.71, 0.93, 9.57], [9.01, 12.42, 7.23], [6.72, 2.03, 1.83]]}}, "density": {"method": "The volume that VASP's r²SCAN+rVV10 gave after the learned potential's quench.", "known_error": "It was about 4% under the measured density in 32 chalcogenide glasses and films.", "g_per_cm3": 5.28}, "thermal_conductivity": {"method": "Calculated by the harmonic theory of Allen and Feldman, in r²SCAN+rVV10 without spin, by our plane-wave PAW DFT code. That relaxed the cell's atoms again at its volume, to 0.003 eV/Å, and found its force constants by perturbation theory, at 300 eV and Γ. They were interpolated to 4×4×4 wavevectors. The long-ranged forces of the Born charges are left out in this cell, where the filled and empty levels at that k-point, which may be a defect's, lie within 0.5 eV, and the levels there are smeared by 0.05 eV. A mode's diffusivity sums its couplings to the others by the heat flux, and we gave that sum's delta function a Gaussian's standard deviation of 0.42 meV, which is four spacings of the lower half of the modes. The modes have Bose–Einstein statistics, and the structure is frozen at every temperature. Anharmonicity, the long free paths of sound waves, any electrons' heat and a film's interfaces are left out.", "known_error": "It usually reads low, and it failed its check on changes. For about 35 chalcogenide glasses and films at room temperature, it gave a median of about 0.75 of the measured value, and 0.6 to 1.15 for eight in ten. Most bulk selenides read about 0.7, as did Ge₂Sb₂Te₅, the best-measured film, while one laboratory's films and two Te-rich glasses mostly read high. It followed the changes among bulk Ge–Ga–Se glasses, but among like tellurides it did worse than assuming none. Other temperatures are unchecked, and many such glasses soften or crystallise below 600 K.", "at_300_k_w_per_m_k": 0.199, "along_x_y_and_z_at_300_k_w_per_m_k": [0.19, 0.202, 0.205], "by_temperature_w_per_m_k": {"100 K": 0.179, "150 K": 0.191, "200 K": 0.195, "250 K": 0.198, "300 K": 0.199, "400 K": 0.2, "500 K": 0.201, "600 K": 0.201}}, "run_times": ["r²SCAN+rVV10 relaxation, perturbation theory and Allen–Feldman sums in our DFT code (100 atoms): 898 s on 16 vCPUs (AMD EPYC)."]}